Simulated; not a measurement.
{"property": "core-level binding energies and their shifts (XPS)", "surface": "bare β-Si₃N₄(0001)", "species": "SiH3(NiPr2) ((diisopropylamino)silane), adsorbed whole. 1 of its H is bonded to 1 Si of the surface.", "structure_from": "r²SCAN+rVV10 in our DFT code relaxed it, after a search with a learned potential. It's the lowest structure found in which the adsorbate stays whole, but the search also met a lower product of a reaction. In that functional it lies at -1.79 eV from the clean slab and the free adsorbate.", "series": ["Core levels after adsorption of the monoaminosilanes on bare β-Si₃N₄(0001), changing the amino group", "Core levels after adsorption of SiH3(NiPr2) on β-Si₃N₄(0001), changing how the surface is ended"], "slab": "The slab was cut from the bulk crystal, with five atomic planes. Its lowest layers are held at the bulk's places, and their cut bonds are capped with H. Its top was annealed with the learned potential PET-MAD-S 1.6, and r²SCAN+rVV10 then chose among several forms. Here its cell has 46 Si, 61 N, 35 H and 6 C in all, on 1.50 nm², which makes 0.67 of the added species per nm². This is the cleaved face, whose threefold Si and twofold N atoms have states in the gap. The crystal's own narrow channels run straight through the slab, to its held back. The clean face is metastable, as a rearranged form of a slab of 123 atoms lies about 1.5 eV lower in r²SCAN+rVV10.", "definition": "A binding energy is the energy that takes one electron out of that atom's core shell, with the other electrons relaxed and the nuclei held, as in the main line of an X-ray photoelectron spectrum (XPS). It counts from the clean face's vacuum level, with the substrate's own lines held where they are on the clean face, as spectra are aligned in practice. A measured spectrum counts from the sample's Fermi level, and so lies several eV lower, so it's the distances between the lines here, the substrate's included, that compare with one. A shift is this line less the other, so that a positive one is a higher binding energy. Its initial-state part is the change in the depth of the shell's Kohn–Sham level without a hole, and its final-state part is the rest, which is negative where the hole is better screened. Satellites, multiplets and vibrations are left out.", "method": "Plane-wave PAW DFT in VASP 6.6.1, in r²SCAN, HSE06 and PBEsol, all on that one structure, with a cutoff of 450 eV, real-space projectors, Gaussian smearing of 0.05 eV, the Γ point, and the Coulomb kernel cut off across the vacuum. The PAW files are Si_GW, N_GW, H and C. Each energy is the difference of two self-consistent total energies, with and without the hole (ΔSCF). The hole is spherical and has no spin, and the rest of the core is frozen. The runs have no spin. The electron leaves the slab. Our own classical correction turns the thin slab, with a hole in every cell, into a thick solid with one hole. It treats the hole as a charge in a layered dielectric (after Komsa and Pasquarello, Phys. Rev. Lett. 110, 095505, 2013), whose permittivity is the slab's own answer to a field in r²SCAN. With a hole the bands' fillings are held, with few or no empty bands, so VASP's warnings of too few bands and of their order are expected. The energy is minimised until a step gains under 3 meV, or for at most 16 steps (twice, if those still gain over 30), in PBEsol from the ground state's orbitals, and then in each other functional from the last one's. That aims at the state which grows out of the ground state, though where the hole pulls an empty level down, electrons can drift into it. Charges are Bader's, from critic2, and count the hole's own. They're only a rough guide to a shift, since a hole makes its atom's basin swell, and the border between two atoms of one element moves easily. So a species' gain of Bader electrons overstates what the hole draws from the slab, most of all where its atom is bonded to the surface. A bond here is a distance within about 0.4 Å of the sum of two covalent radii.", "scale": "The calculation gives only differences, so each functional is made to match one measured line of each element, which no shift depends on: Si 2p3/2 at 107.1 eV in SiH4 gas (our estimate from the 107.3 eV that Ozaki et al., 2016 give for Si 2p, which we take for the doublet's centre); N 1s at 405.52 eV in NH3 gas (as given by Jana and Herbert, 2023); C 1s at 290.84 eV in CH4 gas (as given by Wang and Chong, 2025).", "known_errors": "Our lab check was on OH, water and small molecules on oxides, half of them on TiO₂. r²SCAN missed 14 measured shifts between two lines of one element in one sample by 0.30 eV on average, or 11% of their mean size (HSE06 by 0.31 eV and PBEsol by 0.29 eV), and by 1.1 at most, and had the right sign in 14 of the 14 of 0.2 eV or more. It missed 4 distances between lines of unlike elements by 0.34 eV on average, or 0.16% (HSE06 by 0.26 eV and PBEsol by 0.53 eV), and by 0.5 at most. That met our own marks. It had no case like this one, with such a species on this sort of substrate, so these values' errors may be larger. On the molecules by which we chose the PAW files, r²SCAN's shifts differed on average from those of all-electron PySCF, whose whole core relaxes, by 0.18 eV for Si (7%; 6 molecules; 0.11 eV in the final-state part alone), 0.04 eV for N (1%; 8 molecules; 0.02 eV in the final-state part alone) and 0.05 eV for C (1%; 10 molecules; 0.03 eV in the final-state part alone). In tests on a few insulators and semiconductors, a line moved by 0.03 eV on average and 0.16 at most with the holes twice as far apart, at the same coverage (21 holes, in PBEsol); by 0.03 eV on average and 0.10 at most with a thicker slab (9 holes, in PBEsol); by 0.01 eV on average and 0.08 at most with a finer k-mesh (15 holes, in PBEsol); by 0.03 eV on average and 0.13 at most with a cutoff of 600 eV and exact projectors (9 holes, in r²SCAN). Between our thin slabs of one compound, the distance of the substrate's own lines from each other varies by up to about 0.4 eV (0.7 in SrTiO₃). No shift of a surface species from a free molecule was checked against measurements, and such a one also has the error of the face's vacuum level. The lines are for this coverage, and include the field of the species in the other cells. In three PBEsol tests outside metals, a quarter of the coverage moved a line by 0.14 to 0.37 eV, or 14 to 27% of the species' change to the vacuum level. A line also depends on its structure: bonds 0.02 Å shorter moved one molecule's Hf 4f by 0.22 eV.", "substrate": {"about": "Its own lines are of a hole on one atom near the clean slab's middle, which is only 3 Å under its outermost atoms, moved by their initial-state shifts to the mean of that element's atoms there.", "binding_energy_eV": {"Si 2p3/2": {"r²SCAN": 106.81, "HSE06": 106.81, "PBEsol": 106.73}, "N 1s": {"r²SCAN": 402.64, "HSE06": 402.66, "PBEsol": 402.81}}, "standard_deviation_of_those_atoms'_levels_in_r²SCAN_eV": {"Si": 0.15, "N": 0.25}, "electronic_permittivity_in_the_slab's_middle_in_r²SCAN": 4.3, "change_of_the_vacuum_level_from_the_clean_face's_in_r²SCAN_eV": -1.47}, "lines": [{"line": "Si 2p3/2", "atom": "Si1", "which_is": "Si in SiH3(NiPr2), bonded to 3 H and N", "atoms_like_it_with_itself": 1, "bond_lengths_ang": {"H": [1.47, 1.48, 1.58], "N": [1.7]}, "height_over_the_clean_face's_outermost_heavy_atom_ang": 2.3, "binding_energy_eV": {"r²SCAN": 107.62, "HSE06": 107.74, "PBEsol": 107.47}, "shifts": [{"from": "the substrate's own line", "eV": {"r²SCAN": 0.81, "HSE06": 0.93, "PBEsol": 0.75}, "initial-state_part_in_r²SCAN_eV": 0.75, "final-state_part_in_r²SCAN_eV": 0.06}, {"from": "free SiH3(NiPr2)'s Si bonded to 3 H and N", "eV": {"r²SCAN": 1.21, "HSE06": 1.3, "PBEsol": 1.09}, "initial-state_part_in_r²SCAN_eV": 2.69, "final-state_part_in_r²SCAN_eV": -1.48}], "in_r²SCAN": {"bader_charge_without_and_with_the_hole_e": [2.73, 2.04], "species'_gain_of_bader_electrons_with_the_hole": 0.25, "correction_for_the_hole's_images_already_included_eV": 2.21}}, {"line": "N 1s", "atom": "N2", "which_is": "N in SiH3(NiPr2), bonded to 2 C and Si", "atoms_like_it_with_itself": 1, "bond_lengths_ang": {"C": [1.48, 1.48], "Si": [1.7]}, "height_over_the_clean_face's_outermost_heavy_atom_ang": 2.5, "binding_energy_eV": {"r²SCAN": 404.84, "HSE06": 404.87, "PBEsol": 404.95}, "shifts": [{"from": "the substrate's own line", "eV": {"r²SCAN": 2.21, "HSE06": 2.21, "PBEsol": 2.14}, "initial-state_part_in_r²SCAN_eV": 1.85, "final-state_part_in_r²SCAN_eV": 0.36}, {"from": "free SiH3(NiPr2)'s N bonded to 2 C and Si", "eV": {"r²SCAN": 1.21, "HSE06": 1.21, "PBEsol": 1.14}, "initial-state_part_in_r²SCAN_eV": 2.4, "final-state_part_in_r²SCAN_eV": -1.19}], "in_r²SCAN": {"bader_charge_without_and_with_the_hole_e": [-1.55, -1.33], "species'_gain_of_bader_electrons_with_the_hole": 0.18, "correction_for_the_hole's_images_already_included_eV": 2.29}}, {"line": "C 1s", "atom": "C3", "which_is": "C in SiH3(NiPr2), bonded to H, N and 2 C", "atoms_like_it_with_itself": 2, "bond_lengths_ang": {"H": [1.09], "N": [1.48], "C": [1.53, 1.53]}, "height_over_the_clean_face's_outermost_heavy_atom_ang": 2.7, "binding_energy_eV": {"r²SCAN": 292.23, "HSE06": 292.27, "PBEsol": 292.24}, "shifts": [{"from": "free SiH3(NiPr2)'s C bonded to H, N and 2 C", "eV": {"r²SCAN": 0.87, "HSE06": 0.86, "PBEsol": 0.81}, "initial-state_part_in_r²SCAN_eV": 2.06, "final-state_part_in_r²SCAN_eV": -1.19}], "in_r²SCAN": {"bader_charge_without_and_with_the_hole_e": [0.41, -0.71], "species'_gain_of_bader_electrons_with_the_hole": 0.17, "correction_for_the_hole's_images_already_included_eV": 2.3}}, {"line": "C 1s", "atom": "C4", "which_is": "C in SiH3(NiPr2), bonded to 3 H and C", "atoms_like_it_with_itself": 2, "bond_lengths_ang": {"H": [1.09, 1.09, 1.09], "C": [1.53]}, "height_over_the_clean_face's_outermost_heavy_atom_ang": 4.3, "binding_energy_eV": {"r²SCAN": 291.21, "HSE06": 291.21, "PBEsol": 291.19}, "shifts": [{"from": "free SiH3(NiPr2)'s C bonded to 3 H and C", "eV": {"r²SCAN": 0.91, "HSE06": 0.9, "PBEsol": 0.86}, "initial-state_part_in_r²SCAN_eV": 1.81, "final-state_part_in_r²SCAN_eV": -0.9}], "in_r²SCAN": {"bader_charge_without_and_with_the_hole_e": [-0.02, -1.1], "species'_gain_of_bader_electrons_with_the_hole": 0.15, "correction_for_the_hole's_images_already_included_eV": 2.52}}, {"line": "C 1s", "atom": "C5", "which_is": "C in SiH3(NiPr2), bonded to 3 H and C", "atoms_like_it_with_itself": 2, "bond_lengths_ang": {"H": [1.09, 1.09, 1.12], "C": [1.53]}, "height_over_the_clean_face's_outermost_heavy_atom_ang": 1.9, "binding_energy_eV": {"r²SCAN": 290.99, "HSE06": 291.01, "PBEsol": 290.95}, "shifts": [{"from": "free SiH3(NiPr2)'s C bonded to 3 H and C", "eV": {"r²SCAN": 0.68, "HSE06": 0.7, "PBEsol": 0.61}, "initial-state_part_in_r²SCAN_eV": 2.28, "final-state_part_in_r²SCAN_eV": -1.6}], "in_r²SCAN": {"bader_charge_without_and_with_the_hole_e": [-0.13, -1.18], "species'_gain_of_bader_electrons_with_the_hole": 0.17, "range_of_the_like_atoms'_initial-state_shifts_from_this_one_eV": [0.0, 0.06], "correction_for_the_hole's_images_already_included_eV": 2.19}}, {"line": "Si 2p3/2", "atom": "Si6", "which_is": "surface Si bonded to 3 N and H", "atoms_like_it_with_itself": 1, "bond_lengths_ang": {"N": [1.62, 1.71, 1.78], "H": [1.64]}, "height_over_the_clean_face's_outermost_heavy_atom_ang": -0.4, "binding_energy_eV": {"r²SCAN": 106.97, "HSE06": 107.08, "PBEsol": 106.86}, "shifts": [{"from": "the substrate's own line", "eV": {"r²SCAN": 0.16, "HSE06": 0.26, "PBEsol": 0.13}, "initial-state_part_in_r²SCAN_eV": 0.34, "final-state_part_in_r²SCAN_eV": -0.18}], "in_r²SCAN": {"bader_charge_without_and_with_the_hole_e": [2.96, 2.71], "correction_for_the_hole's_images_already_included_eV": 1.98}}], "agreement_of_the_functionals": {"shifts_whose_sign_they_agree_on": 8, "shifts_whose_sign_they_disagree_on": 0, "their_mean_span": "0.11 eV, or 11% of the shifts' mean size"}, "clean_face's_top_atoms'_binding_energies_in_r²SCAN_eV": ["N bonded to 3 Si, 0.0 Å deep: 404.16", "Si bonded to 3 N, 0.5 Å deep: 107.24", "N bonded to 2 Si, 0.2 Å deep: 401.74", "Si bonded to 4 N, 1.6 Å deep: 106.64", "N bonded to 3 Si, 1.7 Å deep: 402.12", "N bonded to 3 Si, 1.7 Å deep: 402.98"], "structure": {"about": "In Å, with z along the outward normal. The atoms with lines are numbered, and the rest of the species and the slab's nearest atoms follow.", "cell_ang": [[13.158, 0.0, 0.0], [-6.579, 11.395, 0.0], [0.0, 0.0, 23.0]], "atoms": ["Si1 0.00 0.00 0.00", "N2 1.26 -1.10 0.26", "C3 0.86 -2.51 0.45", "C4 2.77 -0.17 2.02", "C5 3.30 0.24 -0.37", "Si6 -1.17 -1.03 -2.62", "H -0.66 -0.02 -1.43", "H 0.36 1.41 0.21", "H -1.20 -0.44 0.74", "C 0.99 -2.99 1.89", "C 1.60 -3.48 -0.48", "C 2.66 -0.75 0.60", "H 2.03 -3.03 2.21", "H 0.44 -2.33 2.56", "H 0.58 -4.00 1.98", "H -0.19 -2.57 0.16", "H 2.68 -3.45 -0.30", "H 1.24 -3.15 -1.49", "H 1.24 -4.51 -0.37", "H 3.24 -1.67 0.54", "H 2.78 1.20 -0.32", "H 3.30 -0.27 -1.37", "H 4.35 0.41 -0.13", "H 2.35 -0.84 2.76", "H 3.82 0.01 2.27", "H 2.25 0.78 2.08", "N -0.47 -2.49 -2.49", "N -0.78 -0.06 -3.97", "N -2.91 -1.09 -2.26", "Si 2.78 -3.41 -2.65", "Si 2.81 1.21 -2.66", "N 3.66 -2.07 -2.48", "N 1.21 1.28 -2.49", "N 1.69 -3.56 -3.95", "N 3.66 2.70 -2.26", "N 3.66 -4.89 -2.26", "N 3.49 0.33 -3.95", "Si -0.05 -3.31 -3.89", "N 1.22 -6.32 -2.47", "Si -1.19 -0.91 -5.43", "Si 4.15 -1.30 -3.89", "Si -3.72 0.36 -2.72", "Si 0.29 1.32 -3.89", "Si -3.77 -2.52 -2.74", "N -2.92 1.73 -2.46", "N 6.11 1.29 -2.46", "N -0.47 -2.48 -5.40", "N -2.92 -1.09 -5.40", "Si 2.80 -6.32 -2.73", "N -3.09 -3.46 -3.97"]}, "run_times": ["the ground state of a slab in VASP, in PBEsol and then r²SCAN and then HSE06, with its answer to a field (148 atoms): 1,146 s on 16 vCPUs (Intel Xeon).", "a core hole of a slab in VASP, in PBEsol and then r²SCAN and then HSE06, 6 runs (148 atoms): 671 to 915 s each on 16 vCPUs (AMD EPYC, Intel Xeon)."]}